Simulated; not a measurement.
{"formula": "Co", "space_group": "Fm-3m", "property": "lattice thermal conductivity", "of": {"temperature_K": 300}, "method": {"name": "the phonons' Boltzmann equation with three-phonon, four-phonon and isotope scattering but none by electrons or spins, and wave-like tunnelling between branches, on forces from r²SCAN", "program": "The DFT code, phono3py 4.13 and FourPhonon 1.3, with our own scripts for the force constants", "known_error": "In our test on six metals, against the lattice's part in published calculations that have the electrons' scattering, three came within 15% and three were about 2 to 4 times too high, and four carbides and nitrides that we checked for their high values were 4 to 9 times too high."}, "notes": ["The conductivity is a mean over directions, for the perfect lattice as it is at 0 K, whether or not that survives to this temperature.", "The force constants were fitted to the forces in 66 randomly displaced supercells.", "The forces are those of its ferromagnetic order at 0 K. Heat that the spins carry is left out, and so is their scattering of phonons.", "In r²SCAN the crystal has no gap, or one of under 0.1 eV. Heat that electrons carry, which is most of a good metal's, is left out, and so is their scattering of phonons. In our test, InAs, InSb and black phosphorus, whose calculated gaps are under 0.1 eV, came within 13% of their measured conductivities. Cu, TiC and θ-TaN came within 15% of the lattice's part in published calculations that have that scattering, but W was 4 times as high. Al was about 2 to 3.5 times as high as published even without it.", "The strongest bonds set the cubic forces' share, which says little of a loosely held atom.", "The carriers' medians are weighted by the heat that each mode carries, and that of the free path needn't be the product of the other two. These medians follow whichever modes still carry the heat, so more scattering can raise them.", "Branches are counted from the lowest at each wavevector.", "The phonons' mesh has 29,791 wavevectors, and a listed mode's share of the heat is that of all its equivalent wavevectors together. The modes nearest Γ also stand for the longer waves that the mesh misses, so their shares, and those of the lowest frequencies, depend on the mesh. The four-phonon rates are sampled at random, so the lifetime and share of a mode that is scattered mostly that way can be far off.", "The grains' walls are taken to scatter every phonon.", "The heat capacity and the diffusivity too are the vibrations' alone.", "The supercells' electrons are smeared by 0.2 eV, which weakens any anomaly that comes from the Fermi surface.", "Wavevectors q are in the reciprocal axes of the conventional cell.", "The remaining notes are on the crystal's structure and ground state.", "A real form can lie above another if it is made at high pressure or temperature. DFT can also misrank two forms, as r²SCAN puts rutile above anatase, and hcp Co above bcc.", "r²SCAN can give a metal moments that are too large, or that the real one lacks, and can choose the wrong order."], "values": {"conductivity_W_per_m_K": 58, "isotopically_pure_conductivity_W_per_m_K": 58, "conductivity_in_100_nm_grains_W_per_m_K": 42, "lattice_thermal_diffusivity_mm2_per_s": 16, "isochoric_heat_capacity_MJ_per_m3_K": 3.51, "heat_carriers": {"median_free_path_nm": 31, "median_speed_km_per_s": 2.7, "median_lifetime_ps": 8.6, "percent_of_heat_capacity_that_carries_half_the_heat": 20}, "frequency_below_which_heat_is_carried_cm-1": {"50%": 180, "90%": 231}, "percent_of_heat_by_frequency_cm-1": {"0 to 50": 4, "50 to 75": 2, "75 to 100": 4, "100 to 125": 6, "125 to 150": 11, "150 to 175": 19, "175 to 200": 23, "200 to 225": 18, "225 to 250": 11, "over 250": 3}, "percent_of_heat_by_branch": {"1": 31, "2": 45, "3": 24}, "modes_that_carry_the_most_heat": [{"branch": 3, "at": "q = (2/31, 0, 0)", "equivalent_wavevectors": 6, "frequency_cm-1": 33, "speed_km_per_s": 5.4, "lifetime_ps": 150, "percent_of_heat": 1.0}, {"branch": 3, "at": "q = (7/31, 5/31, 3/31)", "equivalent_wavevectors": 48, "frequency_cm-1": 171, "speed_km_per_s": 5.3, "lifetime_ps": 16, "percent_of_heat": 0.6}, {"branch": 3, "at": "q = (1/31, 1/31, 1/31)", "equivalent_wavevectors": 8, "frequency_cm-1": 35, "speed_km_per_s": 6.6, "lifetime_ps": 43, "percent_of_heat": 0.6}, {"branch": 3, "at": "q = (6/31, 4/31, 4/31)", "equivalent_wavevectors": 24, "frequency_cm-1": 159, "speed_km_per_s": 5.7, "lifetime_ps": 23, "percent_of_heat": 0.5}, {"branch": 3, "at": "q = (5/31, 3/31, 1/31)", "equivalent_wavevectors": 48, "frequency_cm-1": 112, "speed_km_per_s": 6.0, "lifetime_ps": 7.2, "percent_of_heat": 0.4}, {"branch": 1, "at": "q = (3/31, 1/31, 1/31)", "equivalent_wavevectors": 24, "frequency_cm-1": 33, "speed_km_per_s": 3.9, "lifetime_ps": 35, "percent_of_heat": 0.4}, {"branch": 3, "at": "q = (8/31, 6/31, 2/31)", "equivalent_wavevectors": 48, "frequency_cm-1": 184, "speed_km_per_s": 4.8, "lifetime_ps": 11, "percent_of_heat": 0.4}, {"branch": 3, "at": "q = (8/31, 4/31, 2/31)", "equivalent_wavevectors": 48, "frequency_cm-1": 165, "speed_km_per_s": 5.2, "lifetime_ps": 9.0, "percent_of_heat": 0.4}], "heat_capacity_weighted_anharmonic_linewidth_percent_of_frequency": 0.58, "cubic_forces_at_classical_thermal_displacements_percent_of_harmonic": 16, "four_phonon_percent_of_heat_carrying_phonons_scattering": 20, "tunnelling_percent_of_conductivity": 0}, "measured": ["Measured on Co (hcp, P63/mmc): thermal conductivity 100 W/(m K).", "Measured on Co (P63/mmc): thermal conductivity 100 W/(m K) (300 K).", "Measured on Co (P63/mmc): thermal conductivity 105 W/(m K) (273 K)."], "structure": {"cell": {"a": 3.513}, "sites": [["Co", "4a", 0, 0, 0]], "relaxed_in": "r²SCAN", "starting_structure": "a measured one from the Crystallography Open Database"}, "ground_state": {"method": "r²SCAN", "program": "dft", "energy_above_hull_meV_per_atom": 6, "magnetic_order": "ferromagnetic"}, "notes_on_the_results": {"notes": ["The conductivity would be 60% higher without four-phonon scattering, and 30% lower in the relaxation-time approximation. The rise without four-phonon scattering is more than those collisions' share suggests, partly since it rests on modes with little other scattering, which are sampled coarsely.", "A separate calculation of its harmonic spectrum, by frozen waves, found no imaginary mode at its own wavevectors.", "The remaining notes are on the crystal's structure and ground state.", "The crystal lies 6 meV per atom above another structure of this formula, one from the Materials Project in space group Im-3m."]}, "run_times": {"this_property": ["Drawing of randomly displaced supercells: 1 s on 4 vCPUs (AMD EPYC).", "r²SCAN single point, 70 runs (spin-polarised): from 49 s (16 atoms, 112 k-points) to 29 min (30 atoms, 180 k-points) on 16 vCPUs, summing to 5.2 h.", "phono3py and FourPhonon, phonon Boltzmann transport with three-phonon scattering and randomly sampled four-phonon processes, after a fit of force constants to given forces (1 atom, 29,791 three-phonon q-points): 3.2 min on 16 vCPUs (AMD EPYC).", "Together these used 83 vCPU-hours."]}}